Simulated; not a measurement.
{"material": "amorphous Zn₀.₆Al₀.₄O₀.₇₃N₀.₃₁ on 4H-SiC", "family": "amorphous insulators on GaN and silicon carbide", "design": {"channel": "4H-SiC", "host": "Zn", "guest": "Al", "share": 0.4, "nitrogen": 0.3}, "what": "one periodic stack of amorphous Zn₀.₆Al₀.₄O₀.₇₃N₀.₃₁ and 4H-SiC(0001), with two interfaces", "formula": "Al26Zn39C120H24N24O54Si120", "method": "Quenched from the melt with the learned potential PET-MAD, and partly relaxed in r²SCAN with the channel's inner planes held. The barriers use this stack's line-up, HSE06 edges for the channel, and dielectric-dependent PBE0 edges for the vibrating glass. The channel is two mirrored halves, whose backs are capped with hydrogen and face each other across a gap.", "check_against_measurements": {"summary": "Barriers for holes were compared with 18 photoemission values from three groups, mostly of simple oxides on GaN. A change of insulator within one group's values was 0.63 eV off, against 1.03 eV for predicting no change, but among the metal oxides alone it was hardly better than predicting no change. Barriers for electrons failed the same check (1.6 eV off, no better than no change), and oxynitrides, the interface's own dipole and the other properties are unchecked.", "properties": {"barrier for holes": {"bar": "missed, with an error in a change of 0.63 eV, where 0.5 was allowed and predicting no change gives 1.03", "least_change_taken_as_resolved": "0.65 eV"}}, "failed": {"barrier for electrons": "an error in a change of 1.63 eV, against a bar of 0.50 and 1.60 for predicting no change"}}, "known_limit": "Against 12 measured cases on GaN and SiC, ten of this method's conduction edges were within about 0.8 eV, as often high as low. MgO's was about 3 eV too low, and that of an oxide of Al and Ti 1.5 eV too high. So a change in the barrier for electrons between insulators was no better than predicting none.", "caveats": ["By our own rule, a cell is partly crystallised if its cations' strongest Bragg peak is over half a perfect crystal's. Glassy ones have 0.15 to 0.4 of it, and some lie between.", "The hybrid's gaps of these glasses can miss those of real films by about 2 eV either way. Silica's is 9.9 eV against a measured 8.9 (Afanas'ev and Stesmans, 2000), and MgO's barriers on GaN are 2.3 eV for holes and 0.1 for electrons, against a measured 1.2 and 2.8 (Supardan and colleagues, 2019)."], "quench_ps": 13.8, "partly_crystallised": false, "strongest_bragg_peak_of_the_cations": 0.277, "barriers_ev": {"electrons": -0.793, "holes": 1.265}, "r2scan_gap_at_one_k_point_ev": 1.363, "largest_force_left_ev_angstrom": 0.088, "structure_from_learned_potential": {"lattice_angstrom": [[9.228, 5.328, 0.0], [-9.228, 5.328, 0.0], [0.0, 0.0, 48.439]], "sites_fractional": [["Si", 0.9963, 0.4996, 0.5661], ["Si", 0.1632, 0.8355, 0.5659], ["Si", 0.9985, 0.0026, 0.5649], ["Si", 0.1683, 0.3353, 0.565], ["Si", 0.3308, 0.6652, 0.5692], ["Si", 0.3306, 0.1655, 0.5654], ["Si", 0.5002, 0.5016, 0.5652], ["Si", 0.6693, 0.835, 0.5637], ["Si", 0.5002, 0.0006, 0.5668], ["Si", 0.665, 0.3352, 0.5659], ["Si", 0.8329, 0.6685, 0.5669], ["Si", 0.8345, 0.1699, 0.5672], ["C", 0.1649, 0.6665, 0.5542], ["C", 0.3326, 0.0005, 0.553], ["C", 0.1659, 0.1673, 0.5525], ["C", 0.3339, 0.5023, 0.5532], ["C", 0.4983, 0.8321, 0.5535], ["C", 0.4975, 0.3329, 0.5527], ["C", 0.6669, 0.6667, 0.5525], ["C", 0.8343, 0.0049, 0.5523], ["C", 0.6677, 0.1686, 0.5535], ["C", 0.8324, 0.5011, 0.5526], ["C", 0.9974, 0.8354, 0.5527], ["C", 0.0002, 0.3352, 0.5536], ["Si", 0.1665, 0.6665, 0.5145], ["Si", 0.3333, 0.0, 0.514], ["Si", 0.1667, 0.1665, 0.5136], ["Si", 0.3337, 0.5012, 0.5141], ["Si", 0.4989, 0.8327, 0.5143], ["Si", 0.4996, 0.333, 0.5138], ["Si", 0.6668, 0.6663, 0.5137], ["Si", 0.8335, 0.0014, 0.5135], ["Si", 0.667, 0.1669, 0.5143], ["Si", 0.8334, 0.5003, 0.5139], ["Si", 0.9993, 0.8334, 0.5139], ["Si", 0.9995, 0.3337, 0.514], ["C", 0.1667, 0.5, 0.5009], ["C", 0.3333, 0.8333, 0.5009], ["C", 0.1667, 1.0, 0.5009], ["C", 0.3333, 0.3333, 0.5009], ["C", 0.5, 0.6667, 0.5009], ["C", 0.5, 0.1667, 0.5009], ["C", 0.6667, 0.5, 0.5009], ["C", 0.8333, 0.8333, 0.5009], ["C", 0.6667, 1.0, 0.5009], ["C", 0.8333, 0.3333, 0.5009], ["C", 0.0, 0.6667, 0.5009], ["C", 0.0, 0.1667, 0.5009], ["Si", 0.1667, 0.5, 0.4618], ["Si", 0.3333, 0.8333, 0.4618], ["Si", 0.1667, 1.0, 0.4618], ["Si", 0.3333, 0.3333, 0.4618], ["Si", 0.5, 0.6667, 0.4618], ["Si", 0.5, 0.1667, 0.4618], ["Si", 0.6667, 0.5, 0.4618], ["Si", 0.8333, 0.8333, 0.4618], ["Si", 0.6667, 1.0, 0.4618], ["Si", 0.8333, 0.3333, 0.4618], ["Si", 0.0, 0.6667, 0.4618], ["Si", 0.0, 0.1667, 0.4618], ["C", 0.1667, 0.6667, 0.4488], ["C", 0.3333, 0.0, 0.4488], ["C", 0.1667, 0.1667, 0.4488], ["C", 0.3333, 0.5, 0.4488], ["C", 0.5, 0.8333, 0.4488], ["C", 0.5, 0.3333, 0.4488], ["C", 0.6667, 0.6667, 0.4488], ["C", 0.8333, 0.0, 0.4488], ["C", 0.6667, 0.1667, 0.4488], ["C", 0.8333, 0.5, 0.4488], ["C", 0.0, 0.8333, 0.4488], ["C", 0.0, 0.3333, 0.4488], ["Si", 0.1667, 0.6667, 0.4098], ["Si", 0.3333, 0.0, 0.4098], ["Si", 0.1667, 0.1667, 0.4098], ["Si", 0.3333, 0.5, 0.4098], ["Si", 0.5, 0.8333, 0.4098], ["Si", 0.5, 0.3333, 0.4098], ["Si", 0.6667, 0.6667, 0.4098], ["Si", 0.8333, 0.0, 0.4098], ["Si", 0.6667, 0.1667, 0.4098], ["Si", 0.8333, 0.5, 0.4098], ["Si", 0.0, 0.8333, 0.4098], ["Si", 0.0, 0.3333, 0.4098], ["C", 1.0, 0.5, 0.3969], ["C", 0.1667, 0.8333, 0.3969], ["C", 0.0, 0.0, 0.3969], ["C", 0.1667, 0.3333, 0.3969], ["C", 0.3333, 0.6667, 0.3969], ["C", 0.3333, 0.1667, 0.3969], ["C", 0.5, 0.5, 0.3969], ["C", 0.6667, 0.8333, 0.3969], ["C", 0.5, 1.0, 0.3969], ["C", 0.6667, 0.3333, 0.3969], ["C", 0.8333, 0.6667, 0.3969], ["C", 0.8333, 0.1667, 0.3969], ["Si", 1.0, 0.5, 0.3578], ["Si", 0.1667, 0.8333, 0.3578], ["Si", 0.0, 0.0, 0.3578], ["Si", 0.1667, 0.3333, 0.3578], ["Si", 0.3333, 0.6667, 0.3578], ["Si", 0.3333, 0.1667, 0.3578], ["Si", 0.5, 0.5, 0.3578], ["Si", 0.6667, 0.8333, 0.3578], ["Si", 0.5, 1.0, 0.3578], ["Si", 0.6667, 0.3333, 0.3578], ["Si", 0.8333, 0.6667, 0.3578], ["Si", 0.8333, 0.1667, 0.3578], ["C", 0.1667, 0.6667, 0.3448], ["C", 0.3333, 0.0, 0.3448], ["C", 0.1667, 0.1667, 0.3448], ["C", 0.3333, 0.5, 0.3448], ["C", 0.5, 0.8333, 0.3448], ["C", 0.5, 0.3333, 0.3448], ["C", 0.6667, 0.6667, 0.3448], ["C", 0.8333, 0.0, 0.3448], ["C", 0.6667, 0.1667, 0.3448], ["C", 0.8333, 0.5, 0.3448], ["C", 0.0, 0.8333, 0.3448], ["C", 0.0, 0.3333, 0.3448], ["H", 0.1667, 0.6667, 0.3227], ["H", 0.3333, 0.0, 0.3227], ["H", 0.1667, 0.1667, 0.3227], ["H", 0.3333, 0.5, 0.3227], ["H", 0.5, 0.8333, 0.3227], ["H", 0.5, 0.3333, 0.3227], ["H", 0.6667, 0.6667, 0.3227], ["H", 0.8333, 0.0, 0.3227], ["H", 0.6667, 0.1667, 0.3227], ["H", 0.8333, 0.5, 0.3227], ["H", 0.0, 0.8333, 0.3227], ["H", 0.0, 0.3333, 0.3227], ["Si", 0.9999, 0.505, 0.0018], ["Si", 0.1699, 0.8399, 0.0019], ["Si", 0.9976, 0.0043, 0.0011], ["Si", 0.1649, 0.3335, 0.9984], ["Si", 0.3352, 0.6671, 0.9972], ["Si", 0.3332, 0.1698, 0.0007], ["Si", 0.5067, 0.5033, 0.9987], ["Si", 0.6718, 0.8413, 0.9999], ["Si", 0.4983, 0.003, 0.0013], ["Si", 0.6679, 0.3373, 0.0009], ["Si", 0.8371, 0.6738, 0.0003], ["Si", 0.8309, 0.1734, 0.9989], ["C", 0.1701, 0.6703, 0.0125], ["C", 0.3349, 0.005, 0.014], ["C", 0.1666, 0.1696, 0.0127], ["C", 0.3354, 0.5006, 0.0108], ["C", 0.4994, 0.8346, 0.0122], ["C", 0.5008, 0.336, 0.0127], ["C", 0.6685, 0.6713, 0.0128], ["C", 0.8345, 0.0083, 0.0134], ["C", 0.6655, 0.1698, 0.0134], ["C", 0.8331, 0.5041, 0.0136], ["C", 0.0021, 0.8388, 0.0137], ["C", 0.0002, 0.3367, 0.0125], ["Si", 0.1679, 0.6671, 0.0519], ["Si", 0.3338, 0.001, 0.0526], ["Si", 0.1665, 0.1674, 0.0519], ["Si", 0.3339, 0.5004, 0.051], ["Si", 0.4995, 0.8328, 0.0515], ["Si", 0.5001, 0.334, 0.052], ["Si", 0.6667, 0.6674, 0.0517], ["Si", 0.8334, 0.0017, 0.0521], ["Si", 0.6667, 0.1671, 0.0522], ["Si", 0.8331, 0.5007, 0.0524], ["Si", 0.0, 0.8342, 0.0524], ["Si", 0.9999, 0.3333, 0.0517], ["C", 0.1667, 0.5, 0.0649], ["C", 0.3333, 0.8333, 0.0649], ["C", 0.1667, 1.0, 0.0649], ["C", 0.3333, 0.3333, 0.0649], ["C", 0.5, 0.6667, 0.0649], ["C", 0.5, 0.1667, 0.0649], ["C", 0.6667, 0.5, 0.0649], ["C", 0.8333, 0.8333, 0.0649], ["C", 0.6667, 1.0, 0.0649], ["C", 0.8333, 0.3333, 0.0649], ["C", 0.0, 0.6667, 0.0649], ["C", 0.0, 0.1667, 0.0649], ["Si", 0.1667, 0.5, 0.104], ["Si", 0.3333, 0.8333, 0.104], ["Si", 0.1667, 1.0, 0.104], ["Si", 0.3333, 0.3333, 0.104], ["Si", 0.5, 0.6667, 0.104], ["Si", 0.5, 0.1667, 0.104], ["Si", 0.6667, 0.5, 0.104], ["Si", 0.8333, 0.8333, 0.104], ["Si", 0.6667, 1.0, 0.104], ["Si", 0.8333, 0.3333, 0.104], ["Si", 0.0, 0.6667, 0.104], ["Si", 0.0, 0.1667, 0.104], ["C", 0.1667, 0.6667, 0.117], ["C", 0.3333, 0.0, 0.117], ["C", 0.1667, 0.1667, 0.117], ["C", 0.3333, 0.5, 0.117], ["C", 0.5, 0.8333, 0.117], ["C", 0.5, 0.3333, 0.117], ["C", 0.6667, 0.6667, 0.117], ["C", 0.8333, 0.0, 0.117], ["C", 0.6667, 0.1667, 0.117], ["C", 0.8333, 0.5, 0.117], ["C", 0.0, 0.8333, 0.117], ["C", 0.0, 0.3333, 0.117], ["Si", 0.1667, 0.6667, 0.156], ["Si", 0.3333, 0.0, 0.156], ["Si", 0.1667, 0.1667, 0.156], ["Si", 0.3333, 0.5, 0.156], ["Si", 0.5, 0.8333, 0.156], ["Si", 0.5, 0.3333, 0.156], ["Si", 0.6667, 0.6667, 0.156], ["Si", 0.8333, 0.0, 0.156], ["Si", 0.6667, 0.1667, 0.156], ["Si", 0.8333, 0.5, 0.156], ["Si", 0.0, 0.8333, 0.156], ["Si", 0.0, 0.3333, 0.156], ["C", 1.0, 0.5, 0.1688], ["C", 0.1667, 0.8333, 0.1688], ["C", 0.0, 0.0, 0.1688], ["C", 0.1667, 0.3333, 0.1688], ["C", 0.3333, 0.6667, 0.1688], ["C", 0.3333, 0.1667, 0.1688], ["C", 0.5, 0.5, 0.1688], ["C", 0.6667, 0.8333, 0.1688], ["C", 0.5, 1.0, 0.1688], ["C", 0.6667, 0.3333, 0.1688], ["C", 0.8333, 0.6667, 0.1688], ["C", 0.8333, 0.1667, 0.1688], ["Si", 1.0, 0.5, 0.2079], ["Si", 0.1667, 0.8333, 0.2079], ["Si", 0.0, 0.0, 0.2079], ["Si", 0.1667, 0.3333, 0.2079], ["Si", 0.3333, 0.6667, 0.2079], ["Si", 0.3333, 0.1667, 0.2079], ["Si", 0.5, 0.5, 0.2079], ["Si", 0.6667, 0.8333, 0.2079], ["Si", 0.5, 1.0, 0.2079], ["Si", 0.6667, 0.3333, 0.2079], ["Si", 0.8333, 0.6667, 0.2079], ["Si", 0.8333, 0.1667, 0.2079], ["C", 0.1667, 0.6667, 0.2209], ["C", 0.3333, 0.0, 0.2209], ["C", 0.1667, 0.1667, 0.2209], ["C", 0.3333, 0.5, 0.2209], ["C", 0.5, 0.8333, 0.2209], ["C", 0.5, 0.3333, 0.2209], ["C", 0.6667, 0.6667, 0.2209], ["C", 0.8333, 0.0, 0.2209], ["C", 0.6667, 0.1667, 0.2209], ["C", 0.8333, 0.5, 0.2209], ["C", 0.0, 0.8333, 0.2209], ["C", 0.0, 0.3333, 0.2209], ["H", 0.1667, 0.6667, 0.243], ["H", 0.3333, 0.0, 0.243], ["H", 0.1667, 0.1667, 0.243], ["H", 0.3333, 0.5, 0.243], ["H", 0.5, 0.8333, 0.243], ["H", 0.5, 0.3333, 0.243], ["H", 0.6667, 0.6667, 0.243], ["H", 0.8333, 0.0, 0.243], ["H", 0.6667, 0.1667, 0.243], ["H", 0.8333, 0.5, 0.243], ["H", 0.0, 0.8333, 0.243], ["H", 0.0, 0.3333, 0.243], ["O", 0.6612, 0.0463, 0.6811], ["Al", 0.5534, 0.2832, 0.8769], ["O", 0.5526, 0.5207, 0.801], ["O", 0.3316, 0.1658, 0.9667], ["Al", 0.8428, 0.8406, 0.9464], ["O", 0.9899, 0.0026, 0.9667], ["Al", 0.0817, 0.824, 0.8959], ["N", 0.0084, 0.5315, 0.7465], ["N", 0.1146, 0.9566, 0.8671], ["Zn", 0.0386, 0.2792, 0.6248], ["Zn", 0.2013, 0.4029, 0.6787], ["Al", 0.1904, 0.7264, 0.6704], ["O", 0.3185, 0.901, 0.6596], ["O", 0.4541, 0.1945, 0.6549], ["O", 0.0011, 0.2386, 0.6629], ["N", 0.6643, 0.3423, 0.6017], ["Al", 0.5754, 0.5149, 0.7634], ["O", 0.6493, 0.6816, 0.7459], ["O", 0.1754, 0.766, 0.917], ["Al", 0.2463, 0.0855, 0.8419], ["N", 0.7557, 0.3137, 0.8735], ["Al", 0.4727, 0.0164, 0.823], ["O", 0.2013, 0.4286, 0.7773], ["Zn", 0.861, 0.2316, 0.8901], ["O", 0.3278, 0.4316, 0.6482], ["Al", 0.6523, 0.9434, 0.8424], ["Al", 0.8112, 0.3248, 0.6178], ["Al", 0.7737, 0.7598, 0.7159], ["Zn", 0.6461, 0.6511, 0.8827], ["Zn", 0.0177, 0.6909, 0.9472], ["N", 0.3349, 0.661, 0.9609], ["O", 0.9769, 0.4914, 0.6018], ["Zn", 0.6801, 0.2972, 0.7808], ["Zn", 0.1402, 0.966, 0.7313], ["O", 0.0077, 0.8892, 0.9223], ["Al", 0.2943, 0.4984, 0.7456], ["O", 0.0261, 0.6809, 0.651], ["O", 0.419, 0.2333, 0.8512], ["O", 0.9899, 0.0123, 0.5995], ["Zn", 0.8487, 0.5459, 0.6676], ["N", 0.3554, 0.6885, 0.7393], ["Al", 0.8306, 0.2152, 0.6758], ["Zn", 0.7786, 0.2808, 0.835], ["N", 0.6836, 0.7003, 0.9213], ["O", 0.4997, 0.0065, 0.9665], ["O", 0.9041, 0.1477, 0.7795], ["N", 0.8316, 0.6607, 0.6022], ["O", 0.6546, 0.4935, 0.6518], ["Zn", 0.0007, 0.3695, 0.7787], ["N", 0.1451, 0.8312, 0.601], ["O", 0.1822, 0.8477, 0.756], ["Zn", 0.0158, 0.0372, 0.8857], ["Zn", 0.3405, 0.3278, 0.6191], ["Al", 0.3038, 0.0559, 0.6729], ["O", 0.6751, 0.3453, 0.9662], ["Zn", 0.1221, 0.9742, 0.6224], ["Zn", 0.7185, 0.9032, 0.9004], ["O", 0.2151, 0.5835, 0.6627], ["Zn", 0.9379, 0.5818, 0.781], ["Zn", 0.9857, 0.0514, 0.6771], ["Al", 0.6663, 0.5112, 0.6158], ["N", 0.4619, 0.1693, 0.9066], ["Al", 0.5477, 0.7725, 0.7337], ["N", 0.9469, 0.7345, 0.8064], ["Zn", 0.9789, 0.1864, 0.9416], ["O", 0.985, 0.379, 0.9227], ["O", 0.5921, 0.1943, 0.8137], ["N", 0.1203, 0.0012, 0.661], ["O", 0.4072, 0.4046, 0.7483], ["Al", 0.6937, 0.5527, 0.9437], ["Zn", 0.4926, 0.1867, 0.7263], ["O", 0.669, 0.8149, 0.8622], ["O", 0.9482, 0.6671, 0.8781], ["N", 0.7934, 0.3379, 0.6557], ["Zn", 0.1423, 0.8732, 0.792], ["O", 0.2897, 0.9738, 0.8199], ["N", 0.5011, 0.0002, 0.6019], ["Zn", 0.8192, 0.4859, 0.7262], ["O", 0.6794, 0.9451, 0.7451], ["O", 0.8381, 0.6497, 0.7013], ["O", 0.6922, 0.8476, 0.5975], ["O", 0.5074, 0.7568, 0.6499], ["O", 0.8734, 0.3976, 0.8023], ["O", 0.6326, 0.7803, 0.7005], ["O", 0.7924, 0.4803, 0.9242], ["Al", 0.8308, 0.995, 0.6156], ["Zn", 0.5278, 0.8426, 0.614], ["Al", 0.3485, 0.6004, 0.6385], ["O", 0.6415, 0.478, 0.8755], ["O", 0.1509, 0.3233, 0.9646], ["O", 0.8219, 0.1067, 0.8402], ["Zn", 0.9263, 0.0604, 0.7439], ["O", 0.8071, 0.9515, 0.6506], ["O", 0.9905, 0.5078, 0.9675], ["O", 0.1501, 0.1332, 0.7536], ["N", 0.9009, 0.0878, 0.9057], ["N", 0.844, 0.1748, 0.6043], ["O", 0.5097, 0.499, 0.5996], ["N", 0.1949, 0.3705, 0.7168], ["Al", 0.9947, 0.6661, 0.6149], ["Zn", 0.5201, 0.6842, 0.9461], ["Zn", 0.0188, 0.831, 0.6863], ["N", 0.8121, 0.1816, 0.9629], ["O", 0.5172, 0.9794, 0.857], ["Zn", 0.7479, 0.6435, 0.8075], ["O", 0.181, 0.3379, 0.5985], ["Zn", 0.5009, 0.1621, 0.6176], ["O", 0.5643, 0.9231, 0.8097], ["Zn", 0.3148, 0.8566, 0.6189], ["Zn", 0.6725, 0.0887, 0.7214], ["N", 0.8464, 0.6857, 0.9651], ["Zn", 0.9851, 0.1474, 0.8194], ["Al", 0.6451, 0.8798, 0.6705], ["O", 0.5711, 0.9343, 0.919], ["O", 0.7164, 0.4765, 0.7628], ["N", 0.1881, 0.1997, 0.8227], ["Zn", 0.0298, 0.3904, 0.7252], ["Zn", 0.1625, 0.4956, 0.9446], ["Zn", 0.6841, 0.0366, 0.7795], ["N", 0.3332, 0.669, 0.6044], ["Al", 0.8456, 0.3663, 0.9463], ["Al", 0.2659, 0.2518, 0.7269], ["Al", 0.8112, 0.4939, 0.8871], ["Zn", 0.9939, 0.7844, 0.8438], ["Zn", 0.3323, 0.8265, 0.9434], ["O", 0.6485, 0.3412, 0.7045], ["O", 0.3224, 0.1617, 0.6], ["Zn", 0.4977, 0.2032, 0.9437], ["Zn", 0.1656, 0.0152, 0.948], ["O", 0.8683, 0.2288, 0.7116], ["O", 0.599, 0.1476, 0.753], ["N", 0.944, 0.9375, 0.7154], ["Zn", 0.4062, 0.3593, 0.8229], ["N", 0.3122, 0.1248, 0.7095], ["O", 0.1807, 0.8534, 0.9681], ["O", 0.531, 0.5053, 0.9646], ["Al", 0.1889, 0.7079, 0.7369], ["Zn", 0.1953, 0.2488, 0.7849], ["Al", 0.6557, 0.0047, 0.9514], ["O", 0.1469, 0.7517, 0.7037], ["Zn", 0.498, 0.0243, 0.8941], ["Al", 0.6178, 0.328, 0.6684], ["N", 0.6881, 0.8611, 0.9649]]}, "structure_after_r2scan": {"lattice_angstrom": [[9.228, 5.328, 0.0], [-9.228, 5.328, 0.0], [0.0, 0.0, 48.439]], "sites_fractional": [["Si", 0.9959, 0.4962, 0.5658], ["Si", 0.1628, 0.8316, 0.5657], ["Si", 0.9993, 0.9997, 0.5645], ["Si", 0.1682, 0.3325, 0.5652], ["Si", 0.3317, 0.6619, 0.5691], ["Si", 0.3299, 0.1619, 0.5648], ["Si", 0.5004, 0.4987, 0.565], ["Si", 0.6687, 0.8316, 0.5636], ["Si", 0.4995, 0.9965, 0.5667], ["Si", 0.6641, 0.3317, 0.5655], ["Si", 0.8328, 0.6653, 0.5669], ["Si", 0.8345, 0.1654, 0.5669], ["C", 0.1652, 0.6633, 0.5541], ["C", 0.3323, 0.9972, 0.5528], ["C", 0.1657, 0.1652, 0.5523], ["C", 0.3338, 0.4993, 0.5533], ["C", 0.4984, 0.8292, 0.5533], ["C", 0.4971, 0.3303, 0.5525], ["C", 0.6667, 0.6642, 0.5525], ["C", 0.8341, 0.0011, 0.5521], ["C", 0.6673, 0.1651, 0.5535], ["C", 0.8322, 0.4984, 0.5524], ["C", 0.9975, 0.8326, 0.5526], ["C", 0.0, 0.3321, 0.5535], ["Si", 0.1666, 0.6658, 0.5145], ["Si", 0.3332, 0.9994, 0.5139], ["Si", 0.1666, 0.1663, 0.5135], ["Si", 0.3337, 0.5006, 0.5141], ["Si", 0.4989, 0.8321, 0.5143], ["Si", 0.4994, 0.3326, 0.5137], ["Si", 0.6668, 0.6659, 0.5137], ["Si", 0.8335, 0.0008, 0.5134], ["Si", 0.667, 0.1663, 0.5143], ["Si", 0.8333, 0.4999, 0.5139], ["Si", 0.9992, 0.8328, 0.5138], ["Si", 0.9996, 0.3332, 0.514], ["C", 0.1667, 0.5, 0.5009], ["C", 0.3333, 0.8333, 0.5009], ["C", 0.1667, 1.0, 0.5009], ["C", 0.3333, 0.3333, 0.5009], ["C", 0.5, 0.6667, 0.5009], ["C", 0.5, 0.1667, 0.5009], ["C", 0.6667, 0.5, 0.5009], ["C", 0.8333, 0.8333, 0.5009], ["C", 0.6667, 1.0, 0.5009], ["C", 0.8333, 0.3333, 0.5009], ["C", 0.0, 0.6667, 0.5009], ["C", 0.0, 0.1667, 0.5009], ["Si", 0.1667, 0.5, 0.4618], ["Si", 0.3333, 0.8333, 0.4618], ["Si", 0.1667, 1.0, 0.4618], ["Si", 0.3333, 0.3333, 0.4618], ["Si", 0.5, 0.6667, 0.4618], ["Si", 0.5, 0.1667, 0.4618], ["Si", 0.6667, 0.5, 0.4618], ["Si", 0.8333, 0.8333, 0.4618], ["Si", 0.6667, 1.0, 0.4618], ["Si", 0.8333, 0.3333, 0.4618], ["Si", 0.0, 0.6667, 0.4618], ["Si", 0.0, 0.1667, 0.4618], ["C", 0.1667, 0.6667, 0.4488], ["C", 0.3333, 0.0, 0.4488], ["C", 0.1667, 0.1667, 0.4488], ["C", 0.3333, 0.5, 0.4488], ["C", 0.5, 0.8333, 0.4488], ["C", 0.5, 0.3333, 0.4488], ["C", 0.6667, 0.6667, 0.4488], ["C", 0.8333, 0.0, 0.4488], ["C", 0.6667, 0.1667, 0.4488], ["C", 0.8333, 0.5, 0.4488], ["C", 0.0, 0.8333, 0.4488], ["C", 0.0, 0.3333, 0.4488], ["Si", 0.1667, 0.6667, 0.4098], ["Si", 0.3333, 0.0, 0.4098], ["Si", 0.1667, 0.1667, 0.4098], ["Si", 0.3333, 0.5, 0.4098], ["Si", 0.5, 0.8333, 0.4098], ["Si", 0.5, 0.3333, 0.4098], ["Si", 0.6667, 0.6667, 0.4098], ["Si", 0.8333, 0.0, 0.4098], ["Si", 0.6667, 0.1667, 0.4098], ["Si", 0.8333, 0.5, 0.4098], ["Si", 0.0, 0.8333, 0.4098], ["Si", 0.0, 0.3333, 0.4098], ["C", 1.0, 0.5, 0.3969], ["C", 0.1667, 0.8333, 0.3969], ["C", 0.0, 0.0, 0.3969], ["C", 0.1667, 0.3333, 0.3969], ["C", 0.3333, 0.6667, 0.3969], ["C", 0.3333, 0.1667, 0.3969], ["C", 0.5, 0.5, 0.3969], ["C", 0.6667, 0.8333, 0.3969], ["C", 0.5, 1.0, 0.3969], ["C", 0.6667, 0.3333, 0.3969], ["C", 0.8333, 0.6667, 0.3969], ["C", 0.8333, 0.1667, 0.3969], ["Si", 1.0, 0.5, 0.3578], ["Si", 0.1667, 0.8333, 0.3578], ["Si", 0.0, 0.0, 0.3578], ["Si", 0.1667, 0.3333, 0.3578], ["Si", 0.3333, 0.6667, 0.3578], ["Si", 0.3333, 0.1667, 0.3578], ["Si", 0.5, 0.5, 0.3578], ["Si", 0.6667, 0.8333, 0.3578], ["Si", 0.5, 1.0, 0.3578], ["Si", 0.6667, 0.3333, 0.3578], ["Si", 0.8333, 0.6667, 0.3578], ["Si", 0.8333, 0.1667, 0.3578], ["C", 0.1667, 0.6667, 0.3448], ["C", 0.3333, 0.0, 0.3448], ["C", 0.1667, 0.1667, 0.3448], ["C", 0.3333, 0.5, 0.3448], ["C", 0.5, 0.8333, 0.3448], ["C", 0.5, 0.3333, 0.3448], ["C", 0.6667, 0.6667, 0.3448], ["C", 0.8333, 0.0, 0.3448], ["C", 0.6667, 0.1667, 0.3448], ["C", 0.8333, 0.5, 0.3448], ["C", 0.0, 0.8333, 0.3448], ["C", 0.0, 0.3333, 0.3448], ["H", 0.1667, 0.6667, 0.3227], ["H", 0.3333, 0.0, 0.3227], ["H", 0.1667, 0.1667, 0.3227], ["H", 0.3333, 0.5, 0.3227], ["H", 0.5, 0.8333, 0.3227], ["H", 0.5, 0.3333, 0.3227], ["H", 0.6667, 0.6667, 0.3227], ["H", 0.8333, 0.0, 0.3227], ["H", 0.6667, 0.1667, 0.3227], ["H", 0.8333, 0.5, 0.3227], ["H", 0.0, 0.8333, 0.3227], ["H", 0.0, 0.3333, 0.3227], ["Si", 0.999, 0.5022, 0.0018], ["Si", 0.1693, 0.8373, 0.0018], ["Si", 0.9974, 0.0014, 0.001], ["Si", 0.1643, 0.3307, 0.9984], ["Si", 0.3344, 0.664, 0.9972], ["Si", 0.3324, 0.1671, 0.0003], ["Si", 0.5054, 0.5001, 0.9988], ["Si", 0.6714, 0.8381, 0.9999], ["Si", 0.4978, 0.0005, 0.0013], ["Si", 0.667, 0.3349, 0.001], ["Si", 0.8363, 0.6705, 0.0004], ["Si", 0.8302, 0.1706, 0.9988], ["C", 0.1691, 0.6679, 0.0124], ["C", 0.3345, 0.0027, 0.0139], ["C", 0.166, 0.1671, 0.0126], ["C", 0.3347, 0.4981, 0.0108], ["C", 0.4991, 0.8324, 0.0121], ["C", 0.4999, 0.3333, 0.0127], ["C", 0.6677, 0.6686, 0.0129], ["C", 0.8343, 0.0057, 0.0133], ["C", 0.6649, 0.1676, 0.0133], ["C", 0.8327, 0.5015, 0.0137], ["C", 0.0016, 0.8364, 0.0137], ["C", 0.9997, 0.3345, 0.0124], ["Si", 0.1677, 0.6667, 0.0518], ["Si", 0.3337, 0.0007, 0.0525], ["Si", 0.1664, 0.1669, 0.0518], ["Si", 0.3337, 0.4998, 0.051], ["Si", 0.4994, 0.8323, 0.0515], ["Si", 0.4998, 0.3333, 0.0519], ["Si", 0.6666, 0.6669, 0.0518], ["Si", 0.8335, 0.0014, 0.052], ["Si", 0.6665, 0.1667, 0.0522], ["Si", 0.8328, 0.5002, 0.0524], ["Si", 1.0, 0.8338, 0.0523], ["Si", 0.9997, 0.3328, 0.0517], ["C", 0.1667, 0.5, 0.0649], ["C", 0.3333, 0.8333, 0.0649], ["C", 0.1667, 1.0, 0.0649], ["C", 0.3333, 0.3333, 0.0649], ["C", 0.5, 0.6667, 0.0649], ["C", 0.5, 0.1667, 0.0649], ["C", 0.6667, 0.5, 0.0649], ["C", 0.8333, 0.8333, 0.0649], ["C", 0.6667, 1.0, 0.0649], ["C", 0.8333, 0.3333, 0.0649], ["C", 0.0, 0.6667, 0.0649], ["C", 0.0, 0.1667, 0.0649], ["Si", 0.1667, 0.5, 0.104], ["Si", 0.3333, 0.8333, 0.104], ["Si", 0.1667, 1.0, 0.104], ["Si", 0.3333, 0.3333, 0.104], ["Si", 0.5, 0.6667, 0.104], ["Si", 0.5, 0.1667, 0.104], ["Si", 0.6667, 0.5, 0.104], ["Si", 0.8333, 0.8333, 0.104], ["Si", 0.6667, 1.0, 0.104], ["Si", 0.8333, 0.3333, 0.104], ["Si", 0.0, 0.6667, 0.104], ["Si", 0.0, 0.1667, 0.104], ["C", 0.1667, 0.6667, 0.117], ["C", 0.3333, 0.0, 0.117], ["C", 0.1667, 0.1667, 0.117], ["C", 0.3333, 0.5, 0.117], ["C", 0.5, 0.8333, 0.117], ["C", 0.5, 0.3333, 0.117], ["C", 0.6667, 0.6667, 0.117], ["C", 0.8333, 0.0, 0.117], ["C", 0.6667, 0.1667, 0.117], ["C", 0.8333, 0.5, 0.117], ["C", 0.0, 0.8333, 0.117], ["C", 0.0, 0.3333, 0.117], ["Si", 0.1667, 0.6667, 0.156], ["Si", 0.3333, 0.0, 0.156], ["Si", 0.1667, 0.1667, 0.156], ["Si", 0.3333, 0.5, 0.156], ["Si", 0.5, 0.8333, 0.156], ["Si", 0.5, 0.3333, 0.156], ["Si", 0.6667, 0.6667, 0.156], ["Si", 0.8333, 0.0, 0.156], ["Si", 0.6667, 0.1667, 0.156], ["Si", 0.8333, 0.5, 0.156], ["Si", 0.0, 0.8333, 0.156], ["Si", 0.0, 0.3333, 0.156], ["C", 1.0, 0.5, 0.1688], ["C", 0.1667, 0.8333, 0.1688], ["C", 0.0, 0.0, 0.1688], ["C", 0.1667, 0.3333, 0.1688], ["C", 0.3333, 0.6667, 0.1688], ["C", 0.3333, 0.1667, 0.1688], ["C", 0.5, 0.5, 0.1688], ["C", 0.6667, 0.8333, 0.1688], ["C", 0.5, 1.0, 0.1688], ["C", 0.6667, 0.3333, 0.1688], ["C", 0.8333, 0.6667, 0.1688], ["C", 0.8333, 0.1667, 0.1688], ["Si", 1.0, 0.5, 0.2079], ["Si", 0.1667, 0.8333, 0.2079], ["Si", 0.0, 0.0, 0.2079], ["Si", 0.1667, 0.3333, 0.2079], ["Si", 0.3333, 0.6667, 0.2079], ["Si", 0.3333, 0.1667, 0.2079], ["Si", 0.5, 0.5, 0.2079], ["Si", 0.6667, 0.8333, 0.2079], ["Si", 0.5, 1.0, 0.2079], ["Si", 0.6667, 0.3333, 0.2079], ["Si", 0.8333, 0.6667, 0.2079], ["Si", 0.8333, 0.1667, 0.2079], ["C", 0.1667, 0.6667, 0.2209], ["C", 0.3333, 0.0, 0.2209], ["C", 0.1667, 0.1667, 0.2209], ["C", 0.3333, 0.5, 0.2209], ["C", 0.5, 0.8333, 0.2209], ["C", 0.5, 0.3333, 0.2209], ["C", 0.6667, 0.6667, 0.2209], ["C", 0.8333, 0.0, 0.2209], ["C", 0.6667, 0.1667, 0.2209], ["C", 0.8333, 0.5, 0.2209], ["C", 0.0, 0.8333, 0.2209], ["C", 0.0, 0.3333, 0.2209], ["H", 0.1667, 0.6667, 0.243], ["H", 0.3333, 0.0, 0.243], ["H", 0.1667, 0.1667, 0.243], ["H", 0.3333, 0.5, 0.243], ["H", 0.5, 0.8333, 0.243], ["H", 0.5, 0.3333, 0.243], ["H", 0.6667, 0.6667, 0.243], ["H", 0.8333, 0.0, 0.243], ["H", 0.6667, 0.1667, 0.243], ["H", 0.8333, 0.5, 0.243], ["H", 0.0, 0.8333, 0.243], ["H", 0.0, 0.3333, 0.243], ["O", 0.682, 0.0272, 0.6828], ["Al", 0.5538, 0.2706, 0.8771], ["O", 0.5586, 0.4892, 0.7998], ["O", 0.3304, 0.1614, 0.9663], ["Al", 0.8414, 0.8335, 0.9466], ["O", 0.9887, 0.9963, 0.9665], ["Al", 0.0779, 0.8109, 0.896], ["N", 0.0192, 0.5013, 0.747], ["N", 0.1102, 0.9402, 0.8669], ["Zn", 0.0364, 0.2717, 0.6252], ["Zn", 0.2134, 0.3864, 0.679], ["Al", 0.1941, 0.7072, 0.6706], ["O", 0.3201, 0.8815, 0.6593], ["O", 0.45, 0.181, 0.6545], ["O", 0.9996, 0.2254, 0.6638], ["N", 0.6625, 0.3368, 0.6012], ["Al", 0.5835, 0.4826, 0.7622], ["O", 0.6534, 0.6488, 0.7447], ["O", 0.1739, 0.756, 0.9171], ["Al", 0.2463, 0.0685, 0.8425], ["N", 0.7542, 0.2997, 0.8737], ["Al", 0.4763, 0.0056, 0.8231], ["O", 0.2085, 0.3947, 0.7767], ["Zn", 0.8595, 0.2199, 0.8908], ["O", 0.3365, 0.4215, 0.6481], ["Al", 0.6535, 0.9296, 0.8427], ["Al", 0.8073, 0.3148, 0.6168], ["Al", 0.7805, 0.7284, 0.7154], ["Zn", 0.6446, 0.6367, 0.883], ["Zn", 0.0165, 0.6858, 0.9474], ["N", 0.3339, 0.6564, 0.9607], ["O", 0.9743, 0.485, 0.6014], ["Zn", 0.69, 0.2721, 0.7806], ["Zn", 0.1491, 0.924, 0.73], ["O", 0.0059, 0.8792, 0.9222], ["Al", 0.3011, 0.4616, 0.7451], ["O", 0.0297, 0.6656, 0.6511], ["O", 0.4196, 0.2145, 0.8516], ["O", 0.9928, 0.0087, 0.599], ["Zn", 0.852, 0.5223, 0.6672], ["N", 0.3612, 0.6504, 0.7378], ["Al", 0.8291, 0.2065, 0.6751], ["Zn", 0.7809, 0.2658, 0.8354], ["N", 0.6813, 0.6914, 0.9215], ["O", 0.4998, 0.0023, 0.9664], ["O", 0.9089, 0.114, 0.779], ["N", 0.8316, 0.6551, 0.6022], ["O", 0.6573, 0.485, 0.6517], ["Zn", 0.0104, 0.3444, 0.7776], ["N", 0.1433, 0.8234, 0.6008], ["O", 0.1951, 0.8158, 0.757], ["Zn", 0.012, 0.0231, 0.8854], ["Zn", 0.3403, 0.32, 0.6179], ["Al", 0.307, 0.0351, 0.6724], ["O", 0.675, 0.3431, 0.9663], ["Zn", 0.1261, 0.9702, 0.6218], ["Zn", 0.7175, 0.8895, 0.9011], ["O", 0.2181, 0.5639, 0.6629], ["Zn", 0.947, 0.5558, 0.7802], ["Zn", 0.992, 0.0392, 0.6767], ["Al", 0.6664, 0.5056, 0.6159], ["N", 0.4612, 0.1579, 0.9071], ["Al", 0.5538, 0.7407, 0.7324], ["N", 0.9525, 0.7084, 0.8059], ["Zn", 0.978, 0.1798, 0.9416], ["O", 0.9839, 0.3727, 0.9224], ["O", 0.5929, 0.1842, 0.8139], ["N", 0.1239, 0.9863, 0.6609], ["O", 0.4132, 0.3685, 0.7481], ["Al", 0.6919, 0.5439, 0.9443], ["Zn", 0.503, 0.1566, 0.7256], ["O", 0.6687, 0.8015, 0.8627], ["O", 0.948, 0.6534, 0.8779], ["N", 0.7829, 0.3189, 0.6543], ["Zn", 0.1497, 0.8488, 0.792], ["O", 0.2917, 0.9587, 0.8201], ["N", 0.4973, 0.9915, 0.6018], ["Zn", 0.8248, 0.4437, 0.7247], ["O", 0.683, 0.9129, 0.7448], ["O", 0.8493, 0.6232, 0.7009], ["O", 0.6918, 0.8433, 0.5974], ["O", 0.513, 0.7455, 0.6499], ["O", 0.8825, 0.3684, 0.802], ["O", 0.6436, 0.7541, 0.6994], ["O", 0.7903, 0.4724, 0.9241], ["Al", 0.8338, 0.9871, 0.6151], ["Zn", 0.5316, 0.8418, 0.6153], ["Al", 0.3535, 0.5895, 0.6381], ["O", 0.6415, 0.4651, 0.8748], ["O", 0.1493, 0.3189, 0.9646], ["O", 0.824, 0.0912, 0.8398], ["Zn", 0.9407, 0.0159, 0.7474], ["O", 0.8156, 0.9344, 0.6496], ["O", 0.9891, 0.5025, 0.9674], ["O", 0.1615, 0.0941, 0.7547], ["N", 0.9007, 0.0775, 0.9058], ["N", 0.8442, 0.1672, 0.6042], ["O", 0.5107, 0.4944, 0.5994], ["N", 0.1971, 0.3284, 0.7165], ["Al", 0.9939, 0.6596, 0.615], ["Zn", 0.519, 0.6784, 0.9463], ["Zn", 0.018, 0.8102, 0.684], ["N", 0.8108, 0.1768, 0.9626], ["O", 0.5204, 0.9688, 0.8571], ["Zn", 0.7536, 0.607, 0.8068], ["O", 0.1797, 0.3337, 0.5989], ["Zn", 0.4988, 0.1553, 0.6169], ["O", 0.5659, 0.9102, 0.8099], ["Zn", 0.3106, 0.8413, 0.6183], ["Zn", 0.7007, 0.0701, 0.7226], ["N", 0.8448, 0.6794, 0.9652], ["Zn", 0.9897, 0.132, 0.8198], ["Al", 0.6573, 0.8596, 0.6703], ["O", 0.5716, 0.9256, 0.9192], ["O", 0.729, 0.4511, 0.7623], ["N", 0.1914, 0.1847, 0.8236], ["Zn", 0.0406, 0.3582, 0.7247], ["Zn", 0.1605, 0.4909, 0.9449], ["Zn", 0.6863, 0.0051, 0.7789], ["N", 0.3364, 0.6639, 0.6046], ["Al", 0.8451, 0.3611, 0.9464], ["Al", 0.2717, 0.2128, 0.7274], ["Al", 0.8108, 0.4815, 0.8872], ["Zn", 0.9946, 0.7679, 0.8431], ["Zn", 0.3308, 0.8215, 0.9437], ["O", 0.6348, 0.327, 0.7042], ["O", 0.3202, 0.1541, 0.5994], ["Zn", 0.4985, 0.1929, 0.9444], ["Zn", 0.1641, 0.0096, 0.9479], ["O", 0.8553, 0.2603, 0.7101], ["O", 0.6115, 0.1223, 0.753], ["N", 0.9509, 0.9085, 0.7159], ["Zn", 0.411, 0.3374, 0.8223], ["N", 0.3182, 0.0886, 0.7096], ["O", 0.1796, 0.849, 0.9678], ["O", 0.53, 0.501, 0.9648], ["Al", 0.1977, 0.6755, 0.7371], ["Zn", 0.2015, 0.2146, 0.785], ["Al", 0.6551, 0.9989, 0.9513], ["O", 0.1558, 0.7279, 0.7045], ["Zn", 0.4953, 0.0111, 0.8942], ["Al", 0.6107, 0.3178, 0.6682], ["N", 0.6873, 0.8555, 0.9648]]}, "definitions": "The barrier for holes is the channel's valence edge less the insulator's, and that for electrons is the insulator's conduction edge less the channel's. By our own rule, the glass's valence edge passes over one filled level for every 20 anions, which in oxides usually puts it 0.2 to 0.7 eV under the highest, and with nitrogen can put it further. Its conduction edge passes over up to as many empty levels that are spread over fewer than ten atoms.", "run_times": ["r²SCAN and HSE06 on the channel's crystal (8 atoms): 8 s on 16 vCPUs (Intel Xeon).", "melt, quench and vibrations of the glass with PET-MAD, 6 runs (143 atoms): 1,953 to 4,898 s each on 4 vCPUs (AMD EPYC, Intel Xeon).", "r²SCAN relaxation of the glass in the DFT code, 6 runs (143 atoms): 219 to 388 s each on 16 vCPUs (AMD EPYC, Intel Xeon).", "levels of the glass in the DFT code, once with HSE06 and twice with dielectric-dependent PBE0, 6 runs (143 atoms): 472 to 660 s each on 16 vCPUs (AMD EPYC).", "melt and quench of the insulator on the channel with PET-MAD, 10 runs (311 atoms): 677 to 2,107 s each on 16 vCPUs (AMD EPYC, Intel Xeon).", "r²SCAN relaxation of the stack in the DFT code, 10 runs (407 atoms): 187 to 512 s each on 16 vCPUs (AMD EPYC)."]}